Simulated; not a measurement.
{"formula": "MoF3", "space_group": "Pm-3m", "property": "band gap and magnetic moments under pressure", "method": {"name": "r²SCAN+U (U = 2.7 eV on Mo), from cells of slightly less and more volume with the shape and atoms relaxed, at 0 K", "program": "dft", "known_error": "In our tests of r²SCAN on nine mostly stiff crystals without moments, the gap's dE/d ln V was on average 1.0 eV from the measured one and its dE/dP 7 meV per GPa, though a soft crystal's error per GPa can be many times that, and those tests say nothing of a magnet's slopes."}, "notes": ["The remaining notes are on the crystal's structure and ground state.", "A real form can lie above another if it is made at high pressure or temperature. DFT can also misrank two forms, as r²SCAN puts rutile above anatase, and hcp Co above bcc.", "The gap in r²SCAN+U may be too narrow, but a U on Mo or W can also open a gap in a crystal that is really a metal.", "r²SCAN+U can choose the wrong magnetic order, or give one to a crystal that really has none."], "values": {"gap_slope_with_pressure_meV_per_GPa": 22.0, "gap_slope_with_log_volume_eV": -2.24, "least_direct_gap_slope_with_log_volume_eV": -2.3, "log_moment_slope_with_log_volume": 0.18, "hydrostatic_bulk_modulus_GPa": 102}, "structure": {"cell": {"a": 4.11}, "sites": [["Mo", "1a", 0, 0, 0], ["F", "3d", 0.5, 0, 0]], "relaxed_in": "r²SCAN+U (U = 2.7 eV on Mo)", "starting_structure": "a calculated one from the Materials Project"}, "ground_state": {"method": "r²SCAN+U", "program": "dft", "energy_above_hull_meV_per_atom": 28, "band_gap_eV": 4.14, "magnetic_order": "antiferromagnetic"}, "notes_on_the_results": {"notes": ["With 2% less and more volume (steps of 0.02 in ln V), and the shape and atoms relaxed, in the same magnetic order, the pressure changes by +2.13 and −1.95 GPa, which is a bulk modulus of 102 GPa.", "The r²SCAN+U gap changes by +45 meV when squeezed and by −44 meV when stretched, so dE/d ln V is −2.24 eV and dE/dP is 22.0 meV per GPa.", "The least direct gap changes by +47 meV when squeezed and by −46 meV when stretched, so its dE/d ln V is −2.30 eV and its dE/dP is 22.6 meV per GPa.", "The integral of the spin density's size, which is 0.72 μB per atom, changes by −0.36% when squeezed and by +0.35% when stretched, so d ln m/d ln V is 0.18.", "The remaining notes are on the crystal's structure and ground state.", "The crystal lies 28 meV per atom above another structure of this formula, a measured one (COD 4124659) in space group R-3c."]}, "run_times": {"this_property": ["r²SCAN+U relaxation in a fixed cell, 3 runs (8 atoms, 7×7×7 k-mesh, spin-polarised, 1 step): 4 to 6 s each on 16 vCPUs (AMD EPYC), summing to 15 s.", "r²SCAN+U single point with band energies, 3 runs (8 atoms, 7×7×7 k-mesh, bands at 23 k-points, spin-polarised): 7 to 10 s each on 4 vCPUs (AMD EPYC), summing to 27 s.", "Together these used 5.8 vCPU-minutes."]}}